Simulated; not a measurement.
{"formula": "SrGaSbO5", "space_group": "C2/c", "property": "Seebeck coefficient against doping and temperature", "of": {"carriers": "electrons"}, "method": {"name": "Boltzmann equation at a constant relaxation time, on HSE06's bands with spin–orbit coupling, as our own script fitted them to its levels and r²SCAN's", "program": "The DFT code and BoltzTraP2 26.3.1", "known_error": "In our only tests with gaps over 1 eV in r²SCAN, on three oxides and TiCoSb, whose gaps reach 2.2 eV, it fell short of all 14 measured coefficients, typically by a third."}, "notes": ["BoltzTraP2 interpolated the bands from 220 k-points that symmetry leaves distinct, and misses further points near the edges by about 1 meV.", "Each mass is that of one parabolic band with as many electrons and the same conductivity or Seebeck coefficient.", "The values without an axis are for grains of all orientations side by side. In so low a symmetry the axes are the conductivity's principal ones, which are found anew at each doping and temperature.", "While one sign of carrier conducts, the coefficient depends on how the relaxation time changes with energy, and not on its length. The second set of values has scattering in proportion to the density of states, which in doped crystals missed measurements by more, nearly always falling short, and sometimes had the wrong sign.", "The highest power factor is sought among the dopings of 10¹⁷ to 10²¹ per cm³ that give the coefficient the carriers' own sign, and leave the Fermi level within 0.5 eV of the gap.", "Doping only moves the Fermi level in the static crystal's bands, which is crude at 10²¹ per cm³. Phonon drag and polarons are left out, and whether the crystal can be so doped or so heated isn't calculated.", "The remaining notes are on the crystal's structure and ground state.", "The gap in r²SCAN is typically 20 to 30% too narrow, by our tests."], "caution": "Some of these results are doubtful; see the notes after them.", "values": {"net_doping_per_cm3": [1e+18, 1e+19, 1e+20, 1e+21], "seebeck_coefficient_microvolt_per_K": {"300 K": [-357, -172, -49, null], "600 K": [-447, -254, -93, null], "900 K": [-501, -305, -130, null]}, "seebeck_coefficient_with_scattering_by_density_of_states_microvolt_per_K": {"300 K": [-308, -132, -29, null], "600 K": [-398, -207, -60, null], "900 K": [-450, -256, -89, null]}, "seebeck_coefficient_by_axis_microvolt_per_K": {"best conducting": {"300 K": [-357, -172, -49, null], "600 K": [-447, -254, -93, null], "900 K": [-501, -305, -130, null]}, "second": {"300 K": [-357, -172, -49, null], "600 K": [-447, -254, -94, null], "900 K": [-501, -305, -131, null]}, "third": {"300 K": [-357, -172, -49, null], "600 K": [-448, -254, -93, null], "900 K": [-501, -305, -130, null]}}, "conductivity_over_relaxation_time_1e18_per_ohm_m_s": {"300 K": [0.08, 0.79, 7.4, null], "600 K": [0.077, 0.77, 7.3, null], "900 K": [0.075, 0.75, 7.1, null]}, "conductivity_over_relaxation_time_by_axis_1e18_per_ohm_m_s": {"best conducting": {"300 K": [0.083, 0.82, 7.6, null], "600 K": [0.08, 0.79, 7.5, null], "900 K": [0.077, 0.77, 7.3, null]}, "second": {"300 K": [0.08, 0.79, 7.4, null], "600 K": [0.077, 0.77, 7.2, null], "900 K": [0.075, 0.74, 7.1, null]}, "third": {"300 K": [0.077, 0.77, 7.2, null], "600 K": [0.075, 0.75, 7.0, null], "900 K": [0.073, 0.72, 6.9, null]}}, "fermi_level_above_the_conduction_band_bottom_eV": {"300 K": [-0.04, 0.03, 0.21, null], "600 K": [-0.14, -0.01, 0.2, null], "900 K": [-0.26, -0.07, 0.19, null]}, "conductivity_mass_in_electron_masses": {"300 K": [0.35, 0.36, 0.38, null], "600 K": [0.36, 0.37, 0.39, null], "900 K": [0.38, 0.38, 0.4, null]}, "seebeck_mass_in_electron_masses": {"300 K": [0.35, 0.35, 0.36, null], "600 K": [0.35, 0.35, 0.36, null], "900 K": [0.35, 0.35, 0.36, null]}, "highest_power_factor_over_relaxation_time_1e10_W_per_m_K2_s": {"300 K": 2.4, "600 K": 6.7, "900 K": 12}, "doping_at_that_power_factor_per_cm3": {"300 K": 2e+19, "600 K": 5e+19, "900 K": 9e+19}, "seebeck_coefficient_at_that_power_factor_microvolt_per_K": {"300 K": -130, "600 K": -134, "900 K": -135}, "gap_of_these_bands_eV": 4.13}, "structure": {"cell": {"a": 6.868, "b": 9.275, "c": 7.376, "beta": 113.97}, "sites": [["Sr", "4e", 0, 0.3346, 0.25], ["Ga", "4e", 0, 0.6893, 0.25], ["Sb", "4a", 0, 0, 0], ["O", "4e", 0, 0.0699, 0.25], ["O", "8f", 0.0993, 0.1987, 0.5994], ["O", "8f", 0.1979, 0.4389, 0.9188]], "relaxed_in": "r²SCAN", "starting_structure": "a calculated one from the Alexandria database"}, "ground_state": {"method": "r²SCAN", "program": "dft", "energy_above_hull_meV_per_atom": 0, "magnetic_order": "none"}, "notes_on_the_results": {"notes": ["The bands are r²SCAN's, corrected by a fit to HSE06's own levels at 40 k-points. Near the edges the fit misses a point that is left out of it by about 3 meV, on average.", "The bands have a gap of 4.13 eV, against a gap of 3.06 eV in r²SCAN with spin–orbit coupling.", "Within 0.3 eV of their bottom, the conduction bands have minima at Γ (one valley).", "A null Seebeck coefficient at one doping is where the Fermi level would lie over 0.5 eV beyond the gap, which wasn't calculated."]}, "run_times": {"this_property": ["r²SCAN+SOC single point with band energies, 6 runs (16 atoms, 45 k-points): from 10 s (bands at 4 k-points) to 67 s (bands at 76 k-points) on 16 vCPUs (Intel Xeon), summing to 2.8 min.", "Gaussian-process model of a hybrid's correction to the bands, 3 runs: 1 to 2 s each on 4 vCPUs (AMD EPYC), summing to 5 s.", "HSE06+SOC single point with band energies, 3 runs (16 atoms, 3×3×3 k-mesh, light settings): from 48 s to 1.9 min (both of those: bands at 9 k-points) on 16 vCPUs, summing to 4.1 min.", "BoltzTraP2, band interpolation and Boltzmann transport (16 atoms, 12 bands, 220 irreducible k-points): 6 s on 4 vCPUs (AMD EPYC).", "BoltzTraP2, band interpolation and search for valleys (16 atoms, 12 bands, 220 irreducible k-points): 2 s on 4 vCPUs (AMD EPYC).", "Together these used 1.9 vCPU-hours."]}}